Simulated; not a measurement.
{"formula": "RbLi2Br3", "space_group": "Immm", "property": "orbital make-up of the electronic states", "method": {"name": "r²SCAN+rVV10, with Löwdin's projections of the states", "program": "our DFT code", "known_error": "In our tests on 61 crystals, our DFT code and VASP agreed within 0.05 eV on a centre and 1 point on a share nine times in ten, but another choice of orbitals often changes a share by 10 to 60% of itself, and typically moves a centre by 0.1 eV, or by 0.3 for an early metal's d and 0.7 for a metal's p."}, "notes": ["Our DFT code projects the states on free atoms' orbitals, made orthogonal by Löwdin's method, and our own script averages over energy, so counts and shares are approximate.", "A shell's centre is the mean energy of the middle 80% of its filled states, over all its element's atoms, and its marks are the means around their 10% and 90% points. Its count includes its share of the bonds, so a formally empty shell has one too.", "Energies are from the valence-band top, and states are counted down to −17 eV. A shell may have gaps between its marks, so its centre is a mean and needn't be a level. Weight in a distant band can pull a mark far out, and the centre too.", "The shares of the highest filled and the lowest empty state are means over any states that are degenerate with them. Those within 0.3 eV can differ, since a flatter band nearby can outweigh that state.", "These states are calculated without spin–orbit coupling, which would split Br 4p and Rb 4p.", "The remaining notes are on the crystal's structure and ground state.", "The gap of a halide in r²SCAN+rVV10 is typically 25 to 35% too narrow, by our tests."], "caution": "Some of these results are doubtful; see the notes after them.", "values": {"filled_shells": {"Rb 4p": {"electrons_per_atom": 6.0, "centre_eV": -9.26, "lower_mark_eV": -9.3, "upper_mark_eV": -9.2}, "Br 4p": {"electrons_per_atom": 5.8, "centre_eV": -1.28, "lower_mark_eV": -2.4, "upper_mark_eV": -0.4}}, "shares_within_0.3_eV_of_the_valence_band_top_percent": {"Br 4p": 99, "the rest": 1}, "shares_within_0.3_eV_of_the_conduction_band_bottom_percent": {"Br 4p": 2, "the rest": 98}, "shares_of_the_highest_filled_state_percent": {"Br 4p": 99, "the rest": 1}, "shares_of_the_lowest_empty_state_percent": {"the rest": 100}}, "structure": {"cell": {"a": 4.346, "b": 5.566, "c": 13.336}, "sites": [["Rb", "2a", 0, 0, 0], ["Li", "4i", 0, 0, 0.3092], ["Br", "2c", 0.5, 0.5, 0], ["Br", "4j", 0.5, 0, 0.2057]], "relaxed_in": "r²SCAN+rVV10", "starting_structure": "a calculated one, made by putting other elements into a structure from the Materials Project or the Crystallography Open Database and relaxing it with the learned potential PET-OMat"}, "ground_state": {"method": "r²SCAN+rVV10", "program": "our DFT code", "energy_above_hull_meV_per_atom": 6, "magnetic_order": "none"}, "notes_on_the_results": {"notes": ["The highest energy at which Rb 4p holds most of the states is −9.15 eV, and the next band begins 6.35 eV above that.", "The rest of the states lies in shells that aren't named, such as most elements' outer s, or in no orbital, as between the atoms. At the conduction-band bottom it is so large that the named shells are a poor description. Most metals' empty p shells aren't projected on, so their neighbours' counts and shares take in part of that weight."]}, "run_times": {"this_property": ["Our DFT code, r²SCAN+rVV10 single point with density of states (6 atoms, 6×6×6 k-mesh, 14×14×14 k-mesh for the density of states): 14 s on 16 vCPUs (Intel Xeon)."]}}